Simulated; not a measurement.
{"formula": "CaSO4", "space_group": "P6_422", "property": "second-order optical susceptibility", "method": {"name": "the symmetry of the structure as r²SCAN relaxed it, within 0.03 Å", "program": "dft", "known_error": "It is exact for that structure, but the relaxation can lose a weak distortion, and can't find one that the starting structure's symmetry forbids."}, "notes": ["It is zero at low frequency, since the point group allows only d₁₄ = −d₂₅, which Kleinman's symmetry forbids there. At higher frequencies d₁₄ needn't be zero.", "The remaining notes are on the crystal's structure and ground state.", "A real form can lie above another if it is made at high pressure or temperature. DFT can also misrank two forms, as r²SCAN puts rutile above anatase, and hcp Co above bcc.", "The gap in r²SCAN is typically 20 to 30% too narrow, by our tests."], "values": {"powder_d_pm_per_V": 0.0, "largest_d_with_pump_and_harmonic_polarised_alike_pm_per_V": 0.0}, "structure": {"cell": {"a": 6.987, "c": 6.28}, "sites": [["Ca", "3c", 0.5, 0, 0], ["S", "3d", 0.5, 0, 0.5], ["O", "12k", 0.1363, 0.4472, 0.6917]], "relaxed_in": "r²SCAN", "starting_structure": "a measured one from the Crystallography Open Database"}, "ground_state": {"method": "r²SCAN", "program": "dft", "energy_above_hull_meV_per_atom": 13, "magnetic_order": "none"}, "notes_on_the_results": {"notes": ["The remaining notes are on the crystal's structure and ground state.", "The crystal's relaxation began in space group C222 with 18 atoms in the primitive cell, and ended within 0.03 Å of the higher symmetry of space group P6_422.", "The crystal lies 13 meV per atom above another structure of this formula, a measured one (COD 9017811) in space group Cmcm."]}}